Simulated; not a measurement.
{"formula": "Cr5O2(PO4)2", "space_group": "P-1", "property": "effective masses", "method": {"name": "r²SCAN+U without spin–orbit coupling or phonons, as the bare bands' conductivity masses, averaged over each edge's carriers at 300 K", "program": "The DFT code and BoltzTraP2 26.3.1"}, "notes": ["A carrier's mass is the harmonic mean over directions.", "The distance to the next band is the least at one k-point, among the states within 0.1 eV of the edge.", "The moments are held in their order, which a real crystal may have lost at 300 K. Another order, even of nearly the same energy, can halve or double a heavy mass.", "Values are capped at 50 mₑ. A heavier mass is only rough, and the interpolation's noise can make it far too light.", "These masses can depend strongly on the U, and with the same U two codes differed by a quarter in one of our tests. Real carriers in such a crystal may hop as small polarons, which are left out.", "The remaining notes are on the crystal's structure and ground state.", "In our tests on oxides, the gap in r²SCAN with a U missed measured ones by 0.5 eV on average, and was about as often too wide as too narrow.", "r²SCAN+U can choose the wrong magnetic order, or give one to a crystal that really has none."], "caution": "Some of these results are doubtful; see the notes after them.", "structure": {"cell": {"a": 5.259, "b": 5.38, "c": 7.866, "alpha": 96.45, "beta": 90.85, "gamma": 109.64}, "sites": [["Cr", "1a", 0, 0, 0], ["Cr", "2i", 0.1158, 0.2546, 0.6316], ["Cr", "2i", 0.2885, 0.6343, 0.0418], ["P", "2i", 0.4468, 0.158, 0.2896], ["O", "2i", 0.0515, 0.3246, 0.8783], ["O", "2i", 0.1872, 0.1048, 0.3909], ["O", "2i", 0.3173, 0.6323, 0.6106], ["O", "2i", 0.3737, 0.2531, 0.1168], ["O", "2i", 0.4926, 0.0991, 0.7625]], "relaxed_in": "r²SCAN+U (U = 1 eV on Cr)", "starting_structure": "a calculated one from the Open Quantum Materials Database"}, "values": {"electron_mass_mₑ": 16, "electron_masses_by_direction_mₑ": {"at 15° from a": 9.0, "at 21° from the normal to the ac plane": 21, "at 15° from [11−1]": 37}, "electron_density_of_states_mass_mₑ": 9.7, "effective_density_of_conduction_states_at_300_K_per_cm3": 7.6e+20, "distance_to_the_next_conduction_band_of_its_spin_eV": 0.23, "hole_mass_mₑ": 30, "hole_masses_by_direction_mₑ": {"at 2° from [1−11]": 16, "at 25° from the normal to the bc plane": 39, "at 20° from [011]": "over 50"}, "hole_density_of_states_mass_mₑ": 18, "effective_density_of_valence_states_at_300_K_per_cm3": 1.8e+21, "distance_to_the_next_valence_band_of_its_spin_eV": 0.0}, "ground_state": {"method": "r²SCAN+U", "program": "dft", "energy_above_hull_meV_per_atom": 103, "magnetic_order": "antiferromagnetic"}, "notes_on_the_results": {"notes": ["Holes: 16.2 mₑ at 2° from [1−11], 38.6 at 25° from the normal to the bc plane and 73 at 20° from [011], with a harmonic mean of 29.7. Their density-of-states mass, with all bands and valleys, is 17.5 mₑ. At the edge's own wavevector, the next band of its spin lies 0.08 eV lower. Among the states within 0.1 eV of the edge, that vertical distance falls to zero.", "The gap of these bands, 2.18 eV, is well under HSE06's, 3.65, but HSE06 can overstate the gaps of such compounds, so either may be the nearer.", "The magnetic cell is twice as large as the crystal's primitive cell. That folds the bands, so the next band can be the same one, brought from another wavevector.", "A check of the slopes at some points suggests that the interpolation makes the holes about 12% too heavy."], "on_the_method": {"known_error": "We have no test on magnets or on bands as narrow as its electrons' and holes', whose masses depend strongly on the functional and the U, and whose real carriers often hop as small polarons."}}, "run_times": {"this_property": ["r²SCAN+U single point with band energies, 6 runs (34 atoms, 96 k-points, spin-polarised): from 33 s (bands at 14 k-points) to 4.5 min (bands at 320 k-points) on 16 vCPUs (AMD EPYC), summing to 12 min.", "BoltzTraP2, band interpolation and Boltzmann transport (34 atoms, 20 bands, 268 irreducible k-points): 12 s on 4 vCPUs (Intel Xeon).", "Together these used 3.3 vCPU-hours."]}}